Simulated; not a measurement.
{"material": "amorphous Sn₆₈Ga₃₂ oxide", "family": "amorphous oxide semiconductors", "design": {"base": "Sn", "second": "Ga", "second_percent": 32, "third": null, "third_percent": 0, "fourth": null, "fourth_percent": 0}, "nominal_atomic_percent": {"Ga": 11.27, "O": 64.79, "Sn": 23.94}, "method": "One cell of this glass, which learned potentials quenched from the melt and DFT then relaxed. One cell's values scatter about the glass's. Springs kept the hot anions from pairing. So fast a quench leaves more disorder than a real glass has, and the composition may really crystallise or unmix. VASP then calculated the cells in r²SCAN+rVV10 at one k-point, without spin. A cell counts as relaxed if no force is over 0.15 eV/Å. A learned potential proposes how the ions follow a strain or a field, and directions in which it slides are pinned. That can leave one cell's modulus a fifth too high. The moduli are Voigt's averages, an upper bound. Neighbours are counted within 1.32 times the cation's usual distance to its three nearest anions, and their means are over the cations. The mean bond length averages each kind of bond's median. The formation energy is from the elements' crystals and molecules, whose runs had their own cutoff and k-meshes, with no correction. The electrons' responses are plain r²SCAN's. ε∞ is from our DFT code, by perturbation theory on a 3×3×3 mesh, with the cells as VASP had relaxed them. The ions' part of κ is VASP's, with Born charges from a finite field at one k-point. The spectrum is VASP's, of independent electrons on a 3×3×3 mesh, with the empty bands raised by HSE06's shift. Tauc's line is fitted where α is 30,000 to 200,000 per cm, and no gap is given where it ends well below the cells' lowest transitions. The index is at 633 nm, from our DFT code's ε∞, with that spectrum's dispersion.", "check_against_measurements": {"summary": "Against measurements on dense films and bulk glasses of oxides and oxynitrides, this method's mean error, and its root-mean-square error in a change, were: density 1% low and 5% (45 cases); Young's modulus 18% low and 21% (29 cases); index 1% high and 3% (34 cases); dielectric constant κ 3% low and 37% (76 cases); Tauc gap 13% low and 23% (31 cases, and 1 with no value). Over amorphous materials of all sorts, they were 1% high and 2% for 50 bond lengths, and 1% high and 13% for 53 coordination numbers. No formation energy or thermal conductivity was compared. Those cases had ε∞ from VASP's finite field at one k-point, so the index and κ with our DFT code's ε∞ haven't been compared with measurements.", "properties": {"density": {"bar": "met", "least_change_taken_as_resolved": "12%"}, "Young's modulus": {"bar": "missed, with an error in a change of 21% (23% among films), against a bar of 11% and 64% for predicting no change", "least_change_taken_as_resolved": "26%"}, "refractive index": {"bar": "missed, with an error in a change of 4.1% among films, against a bar of 3.5% and 19% for predicting no change", "least_change_taken_as_resolved": "7%"}, "dielectric constant κ": {"bar": "missed, with an error in a change of 37% (45% among films), against a bar of 15% and 90% for predicting no change", "least_change_taken_as_resolved": "57%"}, "mean bond length": {"bar": "missed, with an error in a change of 2.7% among films, against a bar of 2% and 22% for predicting no change", "least_change_taken_as_resolved": "4%"}, "mean coordination number": {"bar": "missed, with an error in a change of 13% (15% among films), against a bar of 10% and 69% for predicting no change", "least_change_taken_as_resolved": "17%"}}}, "atoms_in_the_cell": {"Ga": 12, "O": 66, "Sn": 24}, "density_g_per_cm3": 5.878, "youngs_modulus_gpa": 106.156, "mean_coordination": 5.417, "mean_bond_length_angstrom": 2.009, "formation_energy_ev_per_atom": -1.79, "static_dielectric_constant": 11.875, "refractive_index": 2.027, "tauc_gap_ev": 2.529, "bulk_modulus_gpa": 95.935, "shear_modulus_gpa": 40.346, "electronic_dielectric_constant": 3.925, "hse06_gap_between_levels_at_gamma_ev": 2.358, "failures": [], "structure_from_the_learned_potential": {"cubic_cell_side_angstrom": 11.052, "positions_angstrom": {"Ga": [[9.99, 1.161, 2.794], [7.888, 8.224, 3.337], [4.972, 3.523, 3.866], [0.921, 0.871, 0.394], [3.263, 8.052, 1.064], [7.722, 4.947, 6.489], [4.88, 8.928, 3.938], [0.975, 6.755, 10.572], [4.411, 3.753, 7.295], [8.245, 4.056, 3.739], [0.786, 3.321, 3.797], [1.313, 4.726, 6.598]], "O": [[0.169, 7.938, 4.055], [0.302, 10.858, 2.002], [8.167, 3.567, 1.815], [0.282, 4.233, 8.108], [5.572, 9.757, 8.911], [1.738, 1.662, 3.818], [0.91, 0.405, 7.385], [8.318, 8.774, 10.745], [6.037, 6.885, 9.82], [10.817, 2.056, 1.282], [4.56, 7.409, 7.502], [0.89, 3.202, 5.617], [5.855, 1.085, 1.201], [1.129, 1.987, 9.938], [5.845, 7.259, 4.413], [5.468, 9.521, 5.781], [4.637, 2.872, 5.575], [6.092, 3.254, 10.901], [2.231, 5.849, 9.365], [3.946, 5.33, 3.72], [1.171, 4.341, 2.387], [7.46, 0.29, 4.819], [2.288, 8.905, 7.352], [7.013, 0.416, 7.234], [3.395, 7.968, 4.993], [2.941, 3.667, 0.09], [2.128, 6.563, 1.06], [4.569, 7.967, 2.291], [5.858, 5.154, 6.483], [7.385, 6.993, 2.038], [8.018, 8.677, 7.613], [6.576, 9.461, 3.159], [4.74, 5.577, 0.95], [4.138, 1.21, 9.92], [7.933, 3.309, 5.567], [3.947, 3.112, 2.378], [8.499, 8.438, 5.05], [0.14, 4.958, 10.609], [4.747, 4.781, 8.973], [1.792, 10.305, 4.763], [8.338, 0.794, 2.008], [8.394, 5.899, 10.308], [0.741, 6.372, 5.96], [7.757, 4.196, 8.348], [9.143, 5.983, 7.355], [2.767, 2.945, 8.088], [2.185, 9.162, 2.12], [1.328, 10.529, 9.831], [10.192, 0.598, 4.534], [10.973, 7.957, 0.519], [9.195, 3.28, 10.517], [9.85, 5.825, 1.872], [2.67, 0.889, 1.131], [3.412, 8.226, 10.303], [7.449, 0.804, 10.019], [9.25, 8.736, 2.242], [5.758, 2.505, 7.77], [0.146, 7.526, 9.079], [10.822, 8.828, 6.58], [3.913, 0.259, 7.564], [6.442, 4.659, 3.539], [10.018, 3.186, 3.404], [6.226, 2.117, 3.8], [8.68, 5.665, 4.836], [3.148, 5.096, 6.589], [4.393, 10.725, 3.429]], "Sn": [[9.598, 4.765, 9.058], [2.407, 0.989, 8.696], [0.787, 0.942, 5.491], [0.172, 8.839, 2.281], [9.851, 7.058, 5.787], [6.524, 1.916, 5.868], [7.095, 8.518, 9.317], [2.991, 4.867, 1.772], [5.856, 0.823, 8.872], [4.48, 6.32, 5.615], [2.493, 11.038, 2.926], [6.511, 0.36, 2.957], [7.451, 9.832, 6.11], [7.692, 2.081, 0.463], [1.704, 3.9, 9.581], [4.054, 6.635, 9.31], [4.25, 9.379, 7.342], [10.14, 3.991, 1.245], [4.277, 2.183, 0.615], [0.592, 9.289, 8.411], [1.508, 8.38, 5.477], [8.994, 7.234, 0.761], [5.645, 6.245, 2.599], [6.576, 4.866, 9.844]]}}, "structure_relaxed_by_dft": {"cubic_cell_side_angstrom": 11.024, "positions_angstrom": {"Ga": [[9.969, 1.149, 2.797], [7.846, 8.149, 3.367], [4.96, 3.502, 3.853], [0.907, 0.84, 0.377], [3.245, 8.058, 1.037], [7.706, 4.941, 6.473], [4.867, 8.912, 3.911], [0.971, 6.751, 10.524], [4.401, 3.743, 7.268], [8.228, 4.044, 3.725], [0.79, 3.315, 3.789], [1.311, 4.713, 6.599]], "O": [[0.18, 7.902, 4.062], [0.295, 10.822, 2.018], [8.149, 3.561, 1.801], [0.249, 4.204, 8.085], [5.543, 9.752, 8.906], [1.729, 1.656, 3.81], [0.887, 0.391, 7.388], [8.285, 8.79, 10.772], [6.009, 6.896, 9.787], [10.781, 2.041, 1.264], [4.548, 7.392, 7.46], [0.88, 3.185, 5.621], [5.842, 1.054, 1.188], [1.117, 1.986, 9.903], [5.855, 7.24, 4.379], [5.472, 9.488, 5.776], [4.611, 2.83, 5.554], [6.073, 3.205, 10.85], [2.208, 5.837, 9.3], [3.927, 5.329, 3.679], [1.168, 4.323, 2.361], [7.458, 0.279, 4.806], [2.279, 8.867, 7.365], [7.016, 0.419, 7.227], [3.39, 7.958, 4.964], [2.935, 3.649, 0.073], [2.139, 6.54, 1.038], [4.576, 7.952, 2.244], [5.839, 5.134, 6.446], [7.367, 6.952, 2.015], [8.011, 8.683, 7.639], [6.568, 9.427, 3.13], [4.758, 5.529, 0.899], [4.127, 1.186, 9.884], [7.934, 3.292, 5.561], [3.93, 3.089, 2.365], [8.476, 8.404, 5.073], [0.135, 4.956, 10.584], [4.726, 4.771, 8.948], [1.79, 10.285, 4.777], [8.326, 0.776, 1.993], [8.364, 5.888, 10.312], [0.749, 6.366, 5.972], [7.705, 4.211, 8.344], [9.12, 5.982, 7.348], [2.751, 2.946, 8.049], [2.185, 9.13, 2.147], [1.327, 10.504, 9.838], [10.154, 0.585, 4.551], [10.954, 7.953, 0.525], [9.179, 3.264, 10.476], [9.84, 5.812, 1.882], [2.662, 0.873, 1.127], [3.349, 8.22, 10.235], [7.466, 0.781, 9.982], [9.224, 8.694, 2.284], [5.762, 2.51, 7.755], [0.105, 7.526, 9.049], [10.781, 8.835, 6.566], [3.876, 0.274, 7.495], [6.423, 4.648, 3.521], [9.99, 3.167, 3.408], [6.24, 2.113, 3.775], [8.665, 5.659, 4.81], [3.146, 5.087, 6.543], [4.388, 10.714, 3.428]], "Sn": [[9.552, 4.761, 9.04], [2.404, 0.993, 8.671], [0.779, 0.946, 5.497], [0.169, 8.809, 2.296], [9.838, 7.045, 5.779], [6.518, 1.904, 5.849], [7.079, 8.532, 9.332], [2.989, 4.846, 1.746], [5.861, 0.839, 8.856], [4.475, 6.312, 5.583], [2.487, 11.012, 2.93], [6.515, 0.348, 2.943], [7.45, 9.809, 6.111], [7.691, 2.065, 0.455], [1.683, 3.891, 9.55], [4.03, 6.627, 9.26], [4.238, 9.368, 7.326], [10.129, 3.984, 1.241], [4.262, 2.153, 0.612], [0.57, 9.291, 8.396], [1.507, 8.365, 5.485], [8.98, 7.226, 0.777], [5.628, 6.219, 2.561], [6.529, 4.869, 9.858]]}}, "run_times": ["r²SCAN response to a field in our DFT code, 4 runs (97 to 102 atoms): 28 to 31 s each on one H100."]}